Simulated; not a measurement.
{"formula": "InGaSb2", "space_group": "P-4m2", "property": "shifts of the vibrations at Γ with pressure", "method": {"name": "harmonic modes at Γ, from force constants by displacements in r²SCAN+rVV10, in cells with 1% less and more volume, with the shape and atoms relaxed", "program": "The DFT code, with our own scripts for the modes and their slopes", "known_error": "In our tests on 14 insulators without moments, half of 62 measured slopes, all under 10 cm⁻¹ per GPa, were met within 0.4, and nine in ten within 1.1."}, "notes": ["A Grüneisen parameter is −d ln ν/d ln V, and a slope is that times the frequency over the bulk modulus, both at zero pressure and 0 K.", "Under 50 cm⁻¹ neither a Grüneisen parameter nor a slope counts as a value, since a small error in the forces can change them much.", "In our tests, two codes' Grüneisen parameters differed by up to 0.15 for lines above 170 cm⁻¹, and mostly by up to 0.4 for those from 90 to 150, and none under 90 was compared. For a line near 90 cm⁻¹ that pressure softens fast, they were −5.9 and −4.4.", "Polar modes are taken at their transverse frequencies.", "In our tests on 20 non-magnetic metals in r²SCAN, 1.5 times the k-points along each axis changed the highest line's Grüneisen parameter by 3% or less in 18, and by 10 and 14% in the other two.", "The k-points can move a metal's low modes far: in our tests a denser mesh raised one by half in one metal, and made a large imaginary one real in another.", "The values leave out spin–orbit coupling."], "caution": "The crystal's structure or ground state is in some doubt; see the notes after the results.", "values": {"highest_mode_slope_cm-1_per_GPa": 5.2, "highest_mode_gruneisen_parameter": 1.24, "least_gruneisen_parameter_of_modes_from_50_cm-1": 1.24, "modes": [{"frequency_cm-1": 46, "symmetry": "E", "allowed_in": "Raman and infrared", "gruneisen_parameter": null, "slope_cm-1_per_GPa": null, "kinetic_energy_and_motion": "Sb 51%, In 27%, Ga 22%"}, {"frequency_cm-1": 153, "symmetry": "A1", "allowed_in": "Raman", "gruneisen_parameter": 1.3, "slope_cm-1_per_GPa": 4.0, "kinetic_energy_and_motion": "Sb 100%"}, {"frequency_cm-1": 172, "symmetry": "B2", "allowed_in": "Raman and infrared", "gruneisen_parameter": 1.24, "slope_cm-1_per_GPa": 4.3, "kinetic_energy_and_motion": "In 71%, Ga 16%; stretches In–Sb"}, {"frequency_cm-1": 181, "symmetry": "E", "allowed_in": "Raman and infrared", "gruneisen_parameter": 1.44, "slope_cm-1_per_GPa": 5.2, "kinetic_energy_and_motion": "Sb 54%, In 44%; stretches In–Sb"}, {"frequency_cm-1": 205, "symmetry": "E", "allowed_in": "Raman and infrared", "gruneisen_parameter": 1.57, "slope_cm-1_per_GPa": 6.5, "kinetic_energy_and_motion": "Ga 60%, Sb 38%; stretches Ga–Sb"}, {"frequency_cm-1": 209, "symmetry": "B2", "allowed_in": "Raman and infrared", "gruneisen_parameter": 1.24, "slope_cm-1_per_GPa": 5.2, "kinetic_energy_and_motion": "Ga 68%, Sb 30%; stretches Ga–Sb"}], "bulk_modulus_GPa": 50, "percent_change_of_axes_for_1_percent_of_volume": {"a": 0.34, "c": 0.31}}, "structure": {"cell": {"a": 4.455, "c": 6.346}, "sites": [["In", "1a", 0, 0, 0], ["Ga", "1c", 0.5, 0.5, 0.5], ["Sb", "2g", 0, 0.5, 0.2674]], "relaxed_in": "r²SCAN+rVV10", "starting_structure": "a calculated one from the Materials Project"}, "ground_state": {"method": "r²SCAN+rVV10", "program": "dft", "energy_above_hull_meV_per_atom": 17, "magnetic_order": "none"}, "notes_on_the_results": {"notes": ["A separate calculation of its harmonic spectrum, by frozen waves, found no imaginary mode at its own wavevectors.", "The remaining notes are on the crystal's structure and ground state.", "Another structure of this formula, one from Alexandria in space group I-42d, lies 11 meV per atom below the crystal.", "In r²SCAN+rVV10, a gap as narrow as this crystal's is often half the real one, or less."]}, "run_times": {"this_property": ["r²SCAN+rVV10 relaxation in a fixed cell, 5 runs (4 atoms, 1,694 k-points): from 9 s (1 step) to 15 s (3 steps) on 16 vCPUs (AMD EPYC), summing to 64 s.", "r²SCAN+rVV10 finite-difference Γ-point phonons with their ground state, 3 runs (4 atoms, 1,694 k-points): 1.8 to 2.8 min each on 16 vCPUs (AMD EPYC), summing to 7.0 min.", "Together these used 2.2 vCPU-hours."]}}